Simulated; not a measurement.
{"formula": "Mg(OH)2", "space_group": "P-3m1", "property": "effective masses", "method": {"name": "r²SCAN+rVV10 without spin–orbit coupling or phonons, as the bare bands' conductivity masses, averaged over each edge's carriers at 300 K", "program": "The DFT code and BoltzTraP2 26.3.1", "known_error": "We have no test on bands as narrow as its holes', whose masses depend strongly on the functional, and whose real carriers often hop as small polarons, while in our tests the electrons' masses of 12 semiconductors were 8% off HSE06's."}, "notes": ["A carrier's mass is the harmonic mean over directions.", "The distance to the next band is the least at one k-point, among the states within 0.1 eV of the edge.", "The remaining notes are on the crystal's structure and ground state.", "The gap in r²SCAN+rVV10 is typically 20 to 30% too narrow, by our tests."], "caution": "The crystal's structure or ground state is in some doubt; see the notes after the results.", "structure": {"cell": {"a": 3.134, "c": 4.612}, "sites": [["Mg", "1a", 0, 0, 0], ["O", "2d", "1/3", "2/3", 0.2249], ["H", "2d", "1/3", "2/3", 0.4333]], "relaxed_in": "r²SCAN+rVV10", "starting_structure": "a measured one from the Crystallography Open Database"}, "values": {"electron_mass_mₑ": 0.46, "electron_masses_by_direction_mₑ": {"in the ab plane": 0.44, "along c": 0.5}, "electron_density_of_states_mass_mₑ": 0.45, "effective_density_of_conduction_states_at_300_K_per_cm3": 7.7e+18, "conduction_bottom_at": "Γ", "distance_to_the_next_conduction_band_eV": 3.86, "hole_mass_mₑ": 4.0, "hole_masses_by_direction_mₑ": {"in the ab plane": 3.6, "along c": 5.0}, "hole_density_of_states_mass_mₑ": 7.5, "effective_density_of_valence_states_at_300_K_per_cm3": 5.1e+20, "valence_top_at": "Γ", "distance_to_the_next_valence_band_eV": 0.0}, "ground_state": {"method": "r²SCAN+rVV10", "program": "dft", "energy_above_hull_meV_per_atom": 0, "magnetic_order": "none"}, "notes_on_the_results": {"notes": ["Two bands meet at the valence top.", "The remaining notes are on the crystal's structure and ground state.", "Learned potentials relaxed some other structures of this formula and put them higher, and DFT didn't calculate them, so one may still be lower."]}, "run_times": {"this_property": ["r²SCAN+rVV10 single point with band energies, 5 runs (5 atoms, 288 k-points): from 4 s (bands at 119 k-points) to 6 s (bands at 320 k-points) on 4 vCPUs (AMD EPYC), summing to 27 s.", "BoltzTraP2, band interpolation and Boltzmann transport (5 atoms, 3 bands, 510 irreducible k-points): 15 s on 4 vCPUs (AMD EPYC).", "Together these used 2.8 vCPU-minutes."]}}